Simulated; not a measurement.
{"formula": "CoPtS4", "space_group": "P2/m", "property": "plasma frequency and Fermi velocity", "method": {"name": "r²SCAN+rVV10", "program": "The DFT code and BoltzTraP2 26.3.1", "known_error": "In our tests on 28 metals, its plasma frequencies missed the measured ones by 13% in the median and were mostly too high, most of all in the magnets Fe and FeSn, at 1.7 and 2.6 times the measured."}, "notes": ["BoltzTraP2 interpolated the bands from 1473 irreducible k-points. The sums over the Fermi surface are at 300 K, without spin–orbit coupling. The plasma frequency is Drude's, unscreened. All electrons are taken to have one mean free path λ, which isn't calculated. Correlations that make electrons heavier are left out."], "structure": {"cell": {"a": 4.75, "b": 3.446, "c": 5.982, "beta": 90.49}, "sites": [["Co", "1a", 0, 0, 0], ["Pt", "1f", 0, 0.5, 0.5], ["S", "2m", 0.2534, 0, 0.319], ["S", "2n", 0.2416, 0.5, 0.8504]], "relaxed_in": "r²SCAN+rVV10", "starting_structure": "a calculated one from the Alexandria database"}, "values": {"plasma_frequency_eV": 3.22, "rms_fermi_velocity_1e5_m_per_s": 5.12, "resistivity_times_mean_free_path_1e-16_ohm_m2": 25.5, "lowest_plasma_frequency_eV": 2.46, "highest_plasma_frequency_eV": 3.64, "resistivity_times_mean_free_path_along_best_axis_1e-16_ohm_m2": 20.7, "resistivity_times_mean_free_path_along_worst_axis_1e-16_ohm_m2": 41.0}, "ground_state": {"method": "r²SCAN+rVV10", "program": "dft", "energy_above_hull_meV_per_atom": 69, "magnetic_order": "none"}, "notes_on_the_results": {"notes": ["The plasma frequency is 3.64 eV along b, 3.45 at 8° from the normal to the ab plane and 2.46 at 8° from a, with a root mean square of 3.22. On their own k-mesh, these sums have 0.25 states per eV and atom at the Fermi level.", "The resistivity times λ is 20.7 × 10⁻¹⁶ Ω m² along b, 22.4 at 5° from the normal to the ab plane and 41.0 at 5° from a, with a harmonic mean of 25.5."]}, "run_times": {"this_property": ["r²SCAN+rVV10 single point with band energies, 5 runs (6 atoms, 450 k-points): from 4 s to 10 s (both of those: bands at 320 k-points) on 16 vCPUs (AMD EPYC), summing to 40 s.", "BoltzTraP2, band interpolation and Boltzmann transport, 3 runs (6 atoms, 3 bands): from 3 s (208 irreducible k-points) to 11 s (1,473 irreducible k-points) on 4 vCPUs, summing to 17 s.", "Together these used 12 vCPU-minutes."]}}